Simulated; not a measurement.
{"formula": "KTlCu2Br4", "space_group": "I222", "property": "refractive index and optical absorption", "method": {"name": "r²SCAN+rVV10 by independent particles, moved to HSE06's gap, without excitons, local fields, phonons or spin–orbit coupling", "program": "dft", "known_error": "In our tests on 54 crystals with direct gaps over 1.2 eV, it missed the refractive index measured below the gap by 3% on average, while Abbe numbers were about a quarter too high, and absorption near the edge was often only half the measured."}, "notes": ["If p, d or f levels of Tl form a band edge, spin–orbit coupling mixes them, which can brighten a weak or forbidden transition, though not one that parity forbids.", "The onsets share the error of HSE06's gap. In our tests on ten halides of Tl or Pb, HSE06 without spin–orbit coupling missed the measured gap by 0.3 eV on average, either way.", "In our tests on five halides of Tl or Pb, HSE06's gap with the coupling was 0.4 to 1.0 eV narrower than the measured one.", "Coordinates of k are in the reciprocal axes of the conventional cell.", "The remaining notes are on the crystal's structure and ground state.", "r²SCAN binds monovalent Cu in halides too weakly against divalent Cu and the metal, by 0.3 to 0.5 eV for each Cu atom in our tests against measurement. So it makes the real CuCl, CuBr and CuI unstable, and halides with less Cu too stable.", "r²SCAN+rVV10 puts Cu's and Ag's filled d levels too high, so such a compound's gap is typically 1 to 2 eV too narrow, and can close.", "With spin–orbit coupling a gap in r²SCAN+rVV10 is usually too narrow, so it needn't be nearer the real one than the gap without."], "caution": "Some of these results are doubtful; see the notes after them.", "structure": {"cell": {"a": 7.757, "b": 7.747, "c": 7.721}, "sites": [["K", "2a", 0, 0, 0], ["Tl", "2c", 0, 0, 0.5], ["Cu", "4j", 0, 0.5, 0.3314], ["Br", "8k", 0.2046, 0.2996, 0.723]], "relaxed_in": "r²SCAN+rVV10", "starting_structure": "a calculated one from the Alexandria database"}, "values": {"refractive_index_at_long_wavelengths": 2.0, "electronic_permittivity": 4.01, "refractive_index_at_589_nm": 2.08, "refractive_index_at_589_nm_by_polarisation": {"along a": 2.07, "along b": 2.09, "along c": 2.08}, "birefringence_at_long_wavelengths": 0.031, "birefringence_at_589_nm": 0.015, "abbe_number": 17, "onset_of_direct_absorption_at_1_per_μm_eV": 3.87, "onset_above_band_gap_eV": 0.23, "onset_of_direct_absorption_at_10_per_μm_eV": 3.88, "direct_absorption_at_589_nm_per_μm": 0, "efficiency_of_an_ideal_solar_cell_0.5_μm_thick_by_direct_absorption_percent": 0.1}, "ground_state": {"method": "r²SCAN+rVV10", "program": "dft", "energy_above_hull_meV_per_atom": 53, "magnetic_order": "none"}, "notes_on_the_results": {"notes": ["Every transition is moved up by 0.99 eV, which makes the least direct gap 3.87 eV, as in HSE06. The band gap in HSE06 is 3.64 eV, and without phonons nothing is absorbed between the two.", "The transition across r²SCAN+rVV10's least direct gap, at the zone-boundary point k = (1, 0, 0), is forbidden or nearly so: its Kane energy 2|p|²/m is under 0.01 eV. The first transition at that point whose mean Kane energy is 1 eV or more lies 0.46 eV higher. But absorption is strong just above that gap, so the transition across the least direct gap doesn't describe the edge.", "Up to 11 eV, the mean ε₂, smoothed by 0.1 eV, has 5 peaks, of which the lowest in energy and the most prominent are 2.9 at 4.1 eV, 3.0 at 4.8 eV, 6.0 at 6.3 eV and 3.5 at 10.6 eV.", "Spin–orbit coupling, which is left out, narrows the least direct gap by 0.70 eV, and may move the onsets by as much. A solar cell's efficiency could be far from this one."]}, "run_times": {"this_property": ["HSE06 single point with band energies (8 atoms, 45 k-points, bands at 7 k-points): 12 s on 16 vCPUs (AMD EPYC).", "r²SCAN+rVV10 single point with independent-particle optics (8 atoms, 72 k-points, 36-point k-mesh for the optics, 86 bands, k·p interpolation between the k-points): 55 s on 4 vCPUs (Intel Xeon).", "r²SCAN+rVV10 single point with independent-particle optics (8 atoms, 72 k-points, 1 k-point for the optics, 18 empty bands): 33 s on 4 vCPUs (Intel Xeon).", "Together these used 9.1 vCPU-minutes."]}}